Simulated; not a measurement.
{"formula": "La2IrPd3Ge4", "space_group": "P4mm", "property": "orbital make-up of the electronic states", "method": {"name": "r²SCAN, with Löwdin's projections of the states", "program": "our DFT code", "known_error": "In our tests on 61 crystals, our DFT code and VASP agreed within 0.05 eV on a centre and 1 point on a share nine times in ten, but another choice of orbitals often changes a share by 10 to 60% of itself, and typically moves a centre by 0.1 eV, or by 0.3 for an early metal's d and 0.7 for a metal's p."}, "notes": ["Our DFT code projects the states on free atoms' orbitals, made orthogonal by Löwdin's method, and our own script averages over energy, so counts and shares are approximate.", "A shell's centre is the mean energy of the middle 80% of its filled states, over all its element's atoms, and its marks are the means around their 10% and 90% points. Its count includes its share of the bonds, so a formally empty shell has one too.", "Energies are from the Fermi level, and states are counted down to −12 eV, or −17 for La 5d, Ge 4s and Ge 4p. A shell may have gaps between its marks, so its centre is a mean and needn't be a level. Weight in a distant band can pull a mark far out, and the centre too.", "Densities of states are of both spins, and are converged to about 5%, except beside narrow peaks and in dips. Those at the Fermi level are averaged over about 0.1 eV, so beside a steep edge they take in its tail.", "The rest of the states lies in shells that aren't named, such as most elements' outer s, or in no orbital, as between the atoms. Most metals' empty p shells aren't projected on, so their neighbours' counts and shares take in part of that weight.", "The d shell of La is wide enough to take in part of the neighbours' states, so its weight in the filled states and at the Fermi level can be too high.", "The f shell of La is empty in the free atom, so its count is mixed in from other states, and its weight in the filled states and at the Fermi level depends much on the projection.", "These states are calculated without spin–orbit coupling, which would split Ir 5d."], "values": {"filled_shells": {"La 5d": {"electrons_per_atom": 2.1, "centre_eV": -2.57, "lower_mark_eV": -7.9, "upper_mark_eV": -0.3}, "La 4f": {"electrons_per_atom": 0.2, "centre_eV": -1.98, "lower_mark_eV": -5.4, "upper_mark_eV": -0.3}, "Ir 5d": {"electrons_per_atom": 8.0, "centre_eV": -2.91, "lower_mark_eV": -5.2, "upper_mark_eV": -1.0}, "Pd 4d": {"electrons_per_atom": 9.2, "centre_eV": -3.56, "lower_mark_eV": -5.0, "upper_mark_eV": -2.0}, "Ge 4s": {"electrons_per_atom": 1.4, "centre_eV": -8.96, "lower_mark_eV": -10.4, "upper_mark_eV": -3.5}, "Ge 4p": {"electrons_per_atom": 2.8, "centre_eV": -3.25, "lower_mark_eV": -5.7, "upper_mark_eV": -0.5}}, "states_at_the_fermi_level_per_eV_per_atom": 0.55, "mean_states_per_eV_per_atom_in_ranges_from_the_fermi_level": {"−1.5 to 0 eV": 0.61, "−0.3 to 0 eV": 0.54, "0 to 0.3 eV": 0.55, "0 to 1.5 eV": 0.39}, "shares_at_the_fermi_level_percent": {"Ge 4p": 34, "La 5d": 27, "Pd 4d": 18, "Ir 5d": 8, "Ge 4s": 4, "La 4f": 3, "the rest": 6}, "states_at_the_fermi_level_per_eV_per_atom_of_its_element": {"La 5d": 0.75, "La 4f": 0.086, "Ir 5d": 0.45, "Pd 4d": 0.32, "Ge 4s": 0.053, "Ge 4p": 0.47}}, "structure": {"cell": {"a": 4.41, "c": 9.938}, "sites": [["La", "1a", 0, 0, 0], ["La", "1b", 0.5, 0.5, 0.4885], ["Ir", "1a", 0, 0, 0.3652], ["Pd", "1b", 0.5, 0.5, 0.1202], ["Pd", "2c", 0.5, 0, 0.7427], ["Ge", "1a", 0, 0, 0.6112], ["Ge", "1b", 0.5, 0.5, 0.8688], ["Ge", "2c", 0.5, 0, 0.2456]], "relaxed_in": "r²SCAN", "starting_structure": "a calculated one from the Materials Project"}, "ground_state": {"method": "r²SCAN", "program": "our DFT code", "energy_above_hull_meV_per_atom": 4, "magnetic_order": "none"}, "notes_on_the_results": {"notes": ["Within 1.5 eV of the Fermi level the density of states, per eV and atom and averaged over about 0.1 eV, is highest (0.80) at −0.65 eV. It stays above half of that from −1.58 to +0.53 eV, which reaches beyond those 1.5 eV. Within 1.5 eV of the Fermi level it is lowest (0.28) at +1.10 eV."]}, "run_times": {"this_property": ["Our DFT code, r²SCAN single point with density of states (10 atoms, 256 k-points, 1,575-point k-mesh for the density of states): 37 s on 16 vCPUs (AMD EPYC)."]}}